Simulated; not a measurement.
{"formula": "Zr3PtCu2Al3", "space_group": "P-62m", "property": "Bader charges", "method": {"name": "r²SCAN, with Bader's analysis of the density", "program": "our DFT code", "known_error": "In our tests on over 100 crystals, our DFT code's and VASP's mean charges of an element differed by 0.01 e in the median, and by about 0.3 e at most, in perchlorates, where our DFT code's match a calculation with all the electrons."}, "notes": ["A Bader charge is not an oxidation state: in a salt it's usually smaller, and in an alloy it also counts how the atoms share the space.", "Our own script averages the atoms' charges, and gives any maximum of the density on a bond between two like atoms of a non-metal or metalloid to those atoms.", "Electrons between the atoms, as in an electride, count as an atom's unless the density has a maximum there.", "The values leave out spin–orbit coupling."], "structure": {"cell": {"a": 6.594, "c": 4.047}, "sites": [["Zr", "3f", 0.421, 0, 0], ["Pt", "1a", 0, 0, 0], ["Cu", "2d", "1/3", "2/3", 0.5], ["Al", "3g", 0.7504, 0, 0.5]], "relaxed_in": "r²SCAN", "starting_structure": "a calculated one from the Open Quantum Materials Database"}, "values": {"mean_charges_e": {"Zr": 1.5, "Pt": -3.81, "Cu": -2.23, "Al": 1.26}, "mean_basin_volumes_Å3": {"Zr": 15.0, "Pt": 32.4, "Cu": 22.8, "Al": 9.8}}, "ground_state": {"method": "r²SCAN", "program": "our DFT code", "energy_above_hull_meV_per_atom": 0, "magnetic_order": "none"}, "run_times": {"this_property": ["Our DFT code, r²SCAN single point with Bader charges (9 atoms, 768 k-points): 36 s on 4 vCPUs (AMD EPYC)."]}}